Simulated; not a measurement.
{"formula": "Ba5Au2Ge2", "space_group": "Cmce", "property": "relaxed structure and formation energy", "method": {"name": "r²SCAN", "program": "dft", "known_error": "On alloys and other crystals with few anions or none in our tests, it missed measured formation enthalpies by 0.05 eV per atom and volumes by 1.5% on average. Its competing phases and elements may have used any of our builds. Put on one zero, their energies agreed within 0.13 meV per atom in nine of ten, but about one magnetic run in fifty ended in another state."}, "notes": ["A learned potential took the relaxation's first steps, and DFT finished it. No distortion of lower symmetry was looked for, except any that an order of spins or orbitals brings, so the crystal may be unstable against one.", "The values with spin–orbit coupling rest on a further run, with no atom moved. All the others leave it out.", "The hull is built from a list of measured and predicted phases of these elements, in the same method. Most of those were relaxed by a learned potential and then loosely by DFT, which in a few left the potential's cell as it was.", "In our tests the cohesive energies of 22 transition metals missed by 0.4 eV per atom on average, and a compound carries its elements' errors in proportion.", "The states at the Fermi level are averaged over about 0.1 eV.", "A label such as Ba1 counts that element's sites, in the structure's order.", "The formation energy is relative to bcc Ba, fcc Au and diamond Ge.", "Our list of phases has no other structure of this formula, so none was compared."], "structure": {"cell": {"a": 17.408, "b": 8.572, "c": 8.618}, "sites": [["Ba", "4a", 0, 0, 0], ["Ba", "16g", 0.1386, 0.1708, 0.3264], ["Au", "8d", 0.2044, 0, 0], ["Ge", "8f", 0, 0.1088, 0.6048]], "relaxed_in": "r²SCAN", "before_relaxation": {"source": "a calculated one from the Alexandria database", "space_group": "Cmce", "cell": {"a": 17.694, "b": 8.637, "c": 8.674}, "sites": [["Ba", "4a", 0, 0, 0], ["Ba", "16g", 0.1387, 0.1717, 0.3279], ["Au", "8d", 0.2033, 0, 0], ["Ge", "8f", 0, 0.1083, 0.6056]]}}, "values": {"formation_energy_eV_per_atom": -0.686, "energy_above_hull_meV_per_atom": 37, "cohesive_energy_eV_per_atom": 3.44, "band_gap_eV": 0.0, "states_at_fermi_level_per_eV_per_atom": 0.75, "unenhanced_sommerfeld_coefficient_mJ_per_K2_per_mol_of_atoms": 1.78, "density_g_per_cm3": 6.33, "volume_Å3_per_atom": 35.72, "magnetic_order": "none", "formation_energy_with_spin_orbit_eV_per_atom": -0.683, "band_gap_with_spin_orbit_eV": 0.0, "states_at_fermi_level_with_spin_orbit_per_eV_per_atom": 0.76, "dimensions_of_bonding": 3, "is_polar": false, "nearest_neighbours_Å": {"Ge–Ge": 2.6, "Ba–Au": 3.37, "Ba–Ge": 3.44}, "neighbours": {"Ba1": "4 Ge (2 at 3.47 and 2 at 3.53 Å), 2 Au at 3.56 Å and 8 Ba (4 at 3.98 and 4 at 4.00 Å)", "Ba2": "3 Au (1 at 3.37, 1 at 3.39 and 1 at 3.44 Å), 3 Ge (1 at 3.44, 1 at 3.45 and 1 at 3.61 Å) and 4 Ba at 3.98 to 4.19 Å", "Au": "7 Ba at 3.37 to 3.56 Å", "Ge": "1 Ge at 2.60 Å and 8 Ba at 3.44 to 3.61 Å"}, "lowest_mixture_of_other_formulas": [{"formula": "BaAu", "space_group": "Pnma", "share_of_atoms": 0.444, "formation_energy_eV_per_atom": -0.789, "structure_is_from": "the Materials Project"}, {"formula": "Ba2Ge", "space_group": "Pnma", "share_of_atoms": 0.333, "formation_energy_eV_per_atom": -0.64, "structure_is_from": "the Materials Project"}, {"formula": "BaGe", "space_group": "Cmcm", "share_of_atoms": 0.222, "formation_energy_eV_per_atom": -0.719, "structure_is_from": "the Materials Project"}], "energy_above_that_mixture_meV_per_atom": 37}, "notes_on_the_results": {"notes": ["The relaxed crystal is itself among the listed phases, one from Alexandria.", "No moments survive from a start with parallel spins."]}, "run_times": {"relaxation_and_ground_state": ["The learned potential PET-MAD, first guess at the structure, which DFT may not use (18 atoms): 23 s on 4 vCPUs (Intel Xeon).", "r²SCAN single point, 3 runs (18 atoms): from 27 s (48 k-points, light settings) to 63 s (48 k-points, spin-polarised, light settings) on 4 vCPUs (Intel Xeon), summing to 2.0 min.", "r²SCAN relaxation, 2 runs (18 atoms): 39 s (144 k-points, 2 steps) and 53 s (72 k-points, 6 steps) on 4 vCPUs.", "r²SCAN single point with band energies (18 atoms, 90 k-points, bands at 82 k-points): 75 s on 4 vCPUs (AMD EPYC 9R45).", "r²SCAN single point with density of states (18 atoms, 36 k-points, 288-point k-mesh for the density of states): 66 s on 4 vCPUs (Intel Xeon 6975P-C).", "r²SCAN+SOC single point with density of states (18 atoms, 36 k-points, 288-point k-mesh for the density of states): 5 s on one H100 GPU.", "Together these used 25 vCPU-minutes and 5 s of an H100."]}}